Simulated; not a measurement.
{"formula": "Rh2MnAl", "space_group": "Fm-3m", "property": "relaxed structure and formation energy", "method": {"name": "r²SCAN", "program": "dft", "known_error": "On magnetic metals in our tests, it missed measured formation enthalpies by 0.08 eV per atom and volumes by 2% on average."}, "notes": ["A learned potential took the relaxation's first steps, and DFT finished it. No distortion of lower symmetry was looked for, except any that an order of spins or orbitals brings, so the crystal may be unstable against one.", "The hull is built from a list of measured and predicted phases of these elements, in the same method. Most of those were relaxed by a learned potential and then loosely by DFT, which in a few left the potential's cell as it was.", "In our tests the cohesive energies of 22 transition metals missed by 0.4 eV per atom on average, and a compound carries its elements' errors in proportion.", "The states at the Fermi level are averaged over about 0.1 eV.", "The formation energy is relative to fcc Rh, antiferromagnetic δ-Mn (lower in r²SCAN than its usual form) and fcc Al.", "Our list of phases has no other structure of this formula, so none was compared.", "r²SCAN can give a metal moments that are too large, or that the real one lacks, and can choose the wrong order."], "values": {"formation_energy_eV_per_atom": -0.846, "energy_above_hull_meV_per_atom": 0, "cohesive_energy_eV_per_atom": 5.27, "band_gap_eV": 0.0, "states_at_fermi_level_per_eV_per_atom": 0.47, "unenhanced_sommerfeld_coefficient_mJ_per_K2_per_mol_of_atoms": 1.1, "density_g_per_cm3": 8.79, "volume_Å3_per_atom": 13.59, "magnetic_order": "antiferromagnetic", "kind_of_order_is_decided_in_this_method": true, "net_moment_μB_per_formula_unit": 0.0, "dimensions_of_bonding": 3, "is_polar": false, "nearest_neighbours_Å": {"Rh–Al": 2.6, "Rh–Mn": 2.6}, "neighbours": {"Rh": "4 Mn at 2.60 Å, 4 Al at 2.60 Å and 6 Rh at 3.01 Å", "Mn": "8 Rh at 2.60 Å and 6 Al at 3.01 Å", "Al": "8 Rh at 2.60 Å and 6 Mn at 3.01 Å"}, "lowest_mixture_of_other_formulas": [{"formula": "MnRh3Al2", "space_group": "P-3m1", "share_of_atoms": 0.75, "formation_energy_eV_per_atom": -0.97, "structure_is_by_analogy": true}, {"formula": "MnRh", "space_group": "Pm-3m", "share_of_atoms": 0.25, "formation_energy_eV_per_atom": -0.42, "structure_is_from": "the Materials Project"}], "energy_above_that_mixture_meV_per_atom": -13}, "structure": {"cell": {"a": 6.013}, "sites": [["Rh", "8c", 0.25, 0.25, 0.25], ["Mn", "4a", 0, 0, 0], ["Al", "4b", 0.5, 0.5, 0.5]], "relaxed_in": "r²SCAN", "before_relaxation": {"source": "a calculated one from the Materials Project", "space_group": "Fm-3m", "cell": {"a": 6.014}, "sites": [["Rh", "8c", 0.25, 0.25, 0.25], ["Mn", "4a", 0, 0, 0], ["Al", "4b", 0.5, 0.5, 0.5]]}}, "notes_on_the_results": {"notes": ["The relaxed crystal is itself among the listed phases, one from the Materials Project, and the Materials Project or the COD lists a sample in its space group."]}, "run_times": {"relaxation_and_ground_state": ["r²SCAN single point, 7 runs (spin-polarised): from 3 s (4 atoms, 9×9×9 k-mesh, light settings) to 39 s (8 atoms, 512 k-points, light settings) on 4 vCPUs, summing to 92 s.", "r²SCAN single point, 2 runs (spin-polarised): 9 s (16 atoms, 256 k-points, light settings) and 12 s (8 atoms, 2,048 k-points) on 16 vCPUs (AMD EPYC).", "r²SCAN relaxation (4 atoms, 9×9×9 k-mesh, spin-polarised, 4 steps): 25 s on 4 vCPUs (Intel Xeon).", "r²SCAN relaxation, 2 runs (spin-polarised): 22 s (8 atoms, 392 k-points, 5 steps) and 28 s (4 atoms, 16×16×16 k-mesh, 4 steps) on 16 vCPUs (AMD EPYC).", "r²SCAN single point with band energies (8 atoms, 2,048 k-points, bands at 213 k-points, spin-polarised): 14 s on 16 vCPUs (AMD EPYC).", "Together these used 30 vCPU-minutes."]}}